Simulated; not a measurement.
{"formula": "ZnS", "space_group": "P6_3mc", "property": "spin–orbit splittings at the band edges", "method": {"name": "r²SCAN with spin–orbit coupling", "program": "dft", "known_error": "In our tests on 11 semiconductors with no atom heavier than tellurium, r²SCAN's split-off energies were typically 5% under the measured ones (in Carrier and Wei, arXiv:cond-mat/0403409), while its gaps are usually too narrow, and its spin splittings have had only one test against measurement (Sakano et al., arXiv:1205.3005)."}, "notes": ["The bands, and so the gap, were made self-consistent with spin–orbit coupling, with no atom moved.", "The remaining notes are on the crystal's structure and ground state.", "The gap in r²SCAN is typically 20 to 30% too narrow, by our tests."], "caution": "Some of these results are doubtful; see the notes after them.", "structure": {"cell": {"a": 3.81, "c": 24.912}, "sites": [["Zn", "2a", 0, 0, 0], ["Zn", "2b", "1/3", "2/3", 0.1249], ["Zn", "2b", "1/3", "2/3", 0.3751], ["Zn", "2b", "1/3", "2/3", 0.75], ["S", "2a", 0, 0, 0.0937], ["S", "2b", "1/3", "2/3", 0.2186], ["S", "2b", "1/3", "2/3", 0.4688], ["S", "2b", "1/3", "2/3", 0.8438]], "relaxed_in": "r²SCAN", "starting_structure": "a measured one from the Crystallography Open Database"}, "values": {"r²SCAN_gap_without_the_coupling_eV": 2.72, "r²SCAN_gap_with_the_coupling_eV": 2.7, "valence_top_at": "Γ", "conduction_bottom_at": "Γ", "valence_spin_splitting_meV": 0, "valence_spin_splitting_coefficient_α_eV_Å": "under 0.05", "conduction_spin_splitting_meV": 0, "conduction_spin_splitting_coefficient_α_eV_Å": "under 0.05"}, "measured": ["Measured: band gap 3.83 eV (8H)."], "ground_state": {"method": "r²SCAN", "program": "dft", "energy_above_hull_meV_per_atom": 0, "magnetic_order": "none"}, "notes_on_the_results": {"notes": ["Without the coupling, the valence edge at Γ has three levels within 21 meV. With it, the second pair of levels there lies 12 meV lower than the first, and the third 63 meV lower. The closest fit to one threefold level has a split-off energy of 55 meV. That doesn't count as a value, since without the coupling another level lies only 126 meV beyond them, and may be among those pairs.", "Without the coupling, the conduction edge isn't a threefold level that lies clear of the other bands, so it gets no split-off energy.", "Spins at the valence edge: the band's two branches lie within 1 meV of each other. Near Γ they have no splitting that is linear in k, or one with a coefficient under 0.05 eV Å.", "Spins at the conduction edge: the band's two branches lie within 1 meV of each other. Near Γ they have no splitting that is linear in k, or one with a coefficient under 0.05 eV Å."]}, "run_times": {"this_property": ["r²SCAN+SOC single point with band energies (16 atoms, 36 k-points, with a search for the band edges over many further k-points): 1.9 min on 16 vCPUs (AMD EPYC)."]}}